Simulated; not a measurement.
{"formula": "SbO2F", "space_group": "Cc", "property": "Seebeck coefficient against doping and temperature", "of": {"carriers": "holes"}, "method": {"name": "Boltzmann equation at a constant relaxation time, on r²SCAN's bands with spin–orbit coupling", "program": "The DFT code and BoltzTraP2 26.3.1", "known_error": "In our only tests with gaps over 1 eV in r²SCAN, on three oxides and TiCoSb, whose gaps reach 2.2 eV, it fell short of all 14 measured coefficients, typically by a third."}, "notes": ["BoltzTraP2 interpolated the bands from 214 k-points that symmetry leaves distinct, and misses further points near the edges by about 1 meV.", "Each mass is that of one parabolic band with as many holes and the same conductivity or Seebeck coefficient.", "The values without an axis are for grains of all orientations side by side. In so low a symmetry the axes are the conductivity's principal ones, which are found anew at each doping and temperature.", "While one sign of carrier conducts, the coefficient depends on how the relaxation time changes with energy, and not on its length. The second set of values has scattering in proportion to the density of states, which in doped crystals missed measurements by more, nearly always falling short, and sometimes had the wrong sign.", "Doping only moves the Fermi level in the static crystal's bands, which is crude at 10²¹ per cm³. Phonon drag and polarons are left out, and whether the crystal can be so doped or so heated isn't calculated.", "The remaining notes are on the crystal's structure and ground state.", "The gap in r²SCAN is typically 20 to 30% too narrow, by our tests."], "caution": "Some of these results are doubtful; see the notes after them.", "structure": {"cell": {"a": 8.618, "b": 5.17, "c": 5.468, "beta": 124.58}, "sites": [["Sb", "4a", 0, 0.2185, 0], ["O", "4a", 0.0665, 0.0781, 0.7489], ["O", "4a", 0.2403, 0.3804, 0.2622], ["F", "4a", 0.4315, 0.0559, 0.7495]], "relaxed_in": "r²SCAN", "starting_structure": "a calculated one from the Materials Project"}, "values": {"net_doping_per_cm3": [1e+18, 1e+19, 1e+20, 1e+21], "seebeck_coefficient_microvolt_per_K": {"300 K": [768, 569, 373, 192], "600 K": [864, 665, 467, 272], "900 K": [904, 706, 507, 310]}, "seebeck_coefficient_with_scattering_by_density_of_states_microvolt_per_K": {"300 K": [676, 478, 282, 106], "600 K": [797, 598, 401, 210], "900 K": [865, 666, 468, 275]}, "seebeck_coefficient_by_axis_microvolt_per_K": {"best conducting": {"300 K": [775, 577, 381, 199], "600 K": [866, 667, 469, 274], "900 K": [904, 705, 507, 309]}, "second": {"300 K": [769, 570, 374, 192], "600 K": [862, 664, 466, 271], "900 K": [901, 703, 504, 307]}, "third": {"300 K": [746, 548, 352, 172], "600 K": [859, 661, 463, 270], "900 K": [908, 710, 511, 315]}}, "conductivity_over_relaxation_time_1e18_per_ohm_m_s": {"300 K": [0.0044, 0.044, 0.44, 3.9], "600 K": [0.0027, 0.027, 0.26, 2.5], "900 K": [0.002, 0.02, 0.2, 1.9]}, "conductivity_over_relaxation_time_by_axis_1e18_per_ohm_m_s": {"best conducting": {"300 K": [0.007, 0.07, 0.7, 6.3], "600 K": [0.0044, 0.044, 0.44, 4.2], "900 K": [0.0033, 0.033, 0.33, 3.2]}, "second": {"300 K": [0.0035, 0.035, 0.34, 3.1], "600 K": [0.0021, 0.021, 0.21, 2.0], "900 K": [0.0015, 0.015, 0.15, 1.5]}, "third": {"300 K": [0.0028, 0.028, 0.27, 2.2], "600 K": [0.0015, 0.015, 0.15, 1.4], "900 K": [0.0011, 0.011, 0.11, 1.1]}}, "fermi_level_below_the_valence_band_top_eV": {"300 K": [-0.16, -0.11, -0.04, 0.02], "600 K": [-0.41, -0.29, -0.17, -0.04], "900 K": [-0.66, -0.49, -0.31, -0.12]}, "conductivity_mass_in_electron_masses": {"300 K": [6.3, 6.4, 6.5, 7.3], "600 K": [11, 11, 11, 11], "900 K": [14, 14, 14, 15]}, "seebeck_mass_in_electron_masses": {"300 K": [8.4, 8.4, 8.4, 9.0], "600 K": [8.8, 8.8, 8.8, 8.8], "900 K": [8.0, 8.0, 8.0, 7.9]}, "highest_power_factor_over_relaxation_time_1e10_W_per_m_K2_s": {"300 K": 14, "600 K": 19, "900 K": 18}, "doping_at_that_power_factor_per_cm3": {"300 K": 1e+21, "600 K": 1e+21, "900 K": 1e+21}, "seebeck_coefficient_at_that_power_factor_microvolt_per_K": {"300 K": 192, "600 K": 272, "900 K": 310}, "gap_of_these_bands_eV": 2.19}, "ground_state": {"method": "r²SCAN", "program": "dft", "energy_above_hull_meV_per_atom": 24, "magnetic_order": "none"}, "notes_on_the_results": {"notes": ["The holes are so heavy that they may hop rather than move in bands, which the calculation assumes.", "The bands have a gap of 2.19 eV, against a gap of 2.19 eV without spin–orbit coupling.", "Within 0.3 eV of their top, the valence bands have maxima at a point near k = (0, 0.29, 0) (2 valleys), at Γ (one valley, 0.08 eV lower) and at Γ (one valley, 0.26 eV lower). Here k is in the reciprocal axes of the conventional cell. Valleys with a barrier of under 15 meV between them count as one.", "The highest power factor is sought among the dopings of 10¹⁷ to 10²¹ per cm³ that give the coefficient the carriers' own sign, and leave the Fermi level within 0.5 eV of the gap. At 300, 600 and 900 K it is still rising at one of those limits.", "The remaining notes are on the crystal's structure and ground state.", "The crystal lies 24 meV per atom above another structure of this formula, one from our own calculations in space group P2_1/c, whose strongest bonds, judged by their lengths, form layers."]}, "run_times": {"this_property": ["r²SCAN+SOC single point with band energies, 3 runs (8 atoms, 100 k-points): from 8 s (bands at 42 k-points) to 12 s (bands at 92 k-points) on 16 vCPUs (AMD EPYC), summing to 32 s.", "BoltzTraP2, band interpolation and Boltzmann transport (8 atoms, 14 bands, 214 irreducible k-points): 16 s on 4 vCPUs (Intel Xeon).", "BoltzTraP2, band interpolation and search for valleys (8 atoms, 14 bands, 214 irreducible k-points): 6 s on 4 vCPUs (Intel Xeon).", "Together these used 10 vCPU-minutes."]}}